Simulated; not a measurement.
{"formula": "V4GaGeN2", "space_group": "P-6m2", "property": "magnetic ordering temperature, exchange couplings and magnons", "method": {"name": "r²SCAN linear response, with a classical Monte Carlo", "program": "The DFT code and UppASD 6.0.2"}, "notes": ["The spins are turned slightly, with all the electrons free to relax, and the energy is mapped on E = −Σ J e·e over pairs of unit vectors, so a positive J favours parallel spins.", "The Curie–Weiss temperature is much rougher than an ordering temperature, and can have the wrong sign where couplings compete.", "A coupling's neighbours are the number of such pairs that an atom of its first site has, on average.", "An element's sites are numbered as they come in the structure.", "The remaining notes are on the crystal's structure and ground state.", "r²SCAN can give a metal moments that are too large, or that the real one lacks, and can choose the wrong order."], "caution": "Some of these results are doubtful; see the notes after them.", "values": {"curie_temperature_K": 165, "mean_field_temperature_K": 363, "curie_weiss_temperature_K": -672, "model_keeps_the_order": true, "magnon_bandwidth_meV": 354, "mean_spins_with_what_they_induce_μB": {"V1": 1.03, "V2": 0.9}, "chief_couplings": [{"pair": "V1–V2", "distance_Å": 2.7, "neighbours": 3, "spins": "opposed", "J_meV": -29.5}, {"pair": "V1–V2", "distance_Å": 4.01, "neighbours": 3, "spins": "opposed", "J_meV": -8.4}, {"pair": "V1–V1", "distance_Å": 2.97, "neighbours": 6, "spins": "parallel", "J_meV": -4.9}, {"pair": "V1–V1", "distance_Å": 4.04, "neighbours": 1, "spins": "parallel", "J_meV": 45.7}, {"pair": "V1–V1", "distance_Å": 5.01, "neighbours": 6, "spins": "parallel", "J_meV": -3.5}, {"pair": "V2–V2", "distance_Å": 2.97, "neighbours": 6, "spins": "parallel", "J_meV": -6.1}, {"pair": "V2–V2", "distance_Å": 4.18, "neighbours": 1, "spins": "parallel", "J_meV": 2.2}, {"pair": "V2–V2", "distance_Å": 5.12, "neighbours": 6, "spins": "parallel", "J_meV": -3.0}]}, "structure": {"cell": {"a": 2.967, "c": 12.403}, "sites": [["V", "2g", 0, 0, 0.3371], ["V", "2h", "1/3", "2/3", 0.1684], ["Ga", "1a", 0, 0, 0], ["Ge", "1d", "1/3", "2/3", 0.5], ["N", "2i", "2/3", "1/3", 0.2525]], "relaxed_in": "r²SCAN", "starting_structure": "a calculated one from the Open Quantum Materials Database"}, "ground_state": {"method": "r²SCAN", "program": "dft", "energy_above_hull_meV_per_atom": 45, "magnetic_order": "ferrimagnetic"}, "notes_on_the_results": {"notes": ["In this calculation it is a metal.", "All of one atom's couplings add up to: V1 +115, V2 +69.5 meV. In such a sum each counts as positive where it favours this order. The model fades them out between 12 and 24 Å, and each sum is of the faded ones, though the chief couplings are given whole. In the model, parallel spins lie 135 meV per spin above this order, with the structure held.", "In the model this order is stable against every small turn, so no spiral, canting or other order lies lower.", "Moments this small change their size as they turn, which the model leaves out, so the temperatures may be wrong by a factor of two or more. Couplings that oppose this order cancel 56% of those that favour it. The Monte Carlo's figure is sensitive to errors in that share. In a ferrimagnet the Curie–Weiss temperature describes only the susceptibility far above the transition, and says little about the transition itself.", "The magnons are from linear spin-wave theory without anisotropy, and the long waves' energy doesn't go as the square of their wavevector, so no stiffness is given for them. The higher magnons would be broadened by the electrons' spin flips. The model holds these small moments at a fixed size, so its magnons may be far off.", "The response is on a k-mesh of 1,156 points, with a smearing of 0.1 eV.", "A metal's distant couplings converge slowly. In our test on 142 metals of up to 16 atoms, by the force theorem, a k-mesh 1.5 times as fine, with the couplings faded out by 36 Å, changed the mean-field temperature by a median 1%. It changed those stiffnesses and magnon speeds that we would give as values by a median 3%, and one in ten by over 14%, and it reversed the order's stability against small turns in 9 of the metals."]}, "run_times": {"this_property": ["r²SCAN single point (8 atoms, 243 k-points, spin-polarised, light settings): 10 s on 4 vCPUs (AMD EPYC).", "r²SCAN single point with exchange couplings (8 atoms, 1,156 k-points, spin-polarised): 31 min on 8 vCPUs (Intel Xeon).", "UppASD, classical Heisenberg Monte Carlo temperature scan with the model's ground state and spin waves (4 spins and 4,884 couplings per cell, supercells of some thousands of spins): 7.2 min on 4 vCPUs (AMD EPYC).", "Together these used 4.7 vCPU-hours."]}}